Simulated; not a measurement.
{"formula": "Zn2P2S6", "space_group": "C2/m", "property": "point defect", "of": {"defect": "interstitial H"}, "method": {"name": "r²SCAN+rVV10 supercell at one k-point, searched from several starting structures in PBEsol, corrected for its size, and set against HSE06's band edges", "program": "VASP 6.6.1, with our DFT code for the band edges and the permittivity, and pydefect 0.10.1 for the correction", "known_error": "Hydrogen's levels were 0.07 eV from measured ones on average in eight semiconductors, though in wide gaps it came out deep where a shallow state is also seen; formation energies were 0.5 eV off for Schottky and Frenkel pairs, nearly all in halides, and a like calculation of neutral oxygen vacancies was 0.8 eV off."}, "notes": ["Charges from +1 to −1 were calculated, in a supercell of 50 atoms whose images lie 10.2 Å apart. There, at one mean-value k-point, away from Γ, VASP relaxed 14 defect structures with PBEsol, and then, with r²SCAN+rVV10, the best at each charge that the defect held. A relaxation stops, often at its first step in the second functional, once it is predicted to gain under 4 meV more in the first or 8 meV in the second, and that gain is counted. One that runs out of steps may have up to 50 meV left. The size correction (after Kumagai and Oba) uses a static permittivity of 5.0 to 18.0 by axis.", "H₂ is taken as no richer than at 1000 K and 1 bar, and all else is at 0 K. Steam and hydrogen's other gaseous compounds are counted only as solids at 0 K, so in a crystal that hydrogen reduces easily the true formation energy is higher.", "Only its likeliest places were calculated, so a lower one may have been missed. Only the nearest neighbours are listed, so longer bonds may be left out. HSE06 often makes so wide a gap too narrow, by a few tenths of an eV or, in the widest, by over 2 eV, so levels may lie further from one edge or both than is given, and one just inside the true gap may be missed. The edges' error also passes into the formation energies of charged states, and of those with a shallow or localised carrier.", "The remaining notes are on the crystal's structure and ground state.", "The gap in r²SCAN+rVV10 is typically 20 to 30% too narrow, by our tests."], "structure": {"cell": {"a": 5.946, "b": 10.297, "c": 6.758, "beta": 106.93}, "sites": [["Zn", "4g", 0, 0.1674, 0], ["P", "4i", 0.4434, 0, 0.8303], ["S", "4i", 0.2505, 0, 0.2462], ["S", "8j", 0.2474, 0.3345, 0.2474]], "relaxed_in": "r²SCAN+rVV10", "starting_structure": "a calculated one from the Materials Project"}, "values": {"host_band_gap_eV": 3.18, "stable_charges": [1, -1], "transition_levels": [{"charges": "+1/-1", "above_valence_band_eV": 1.66, "below_conduction_band_eV": 1.52}], "formation_energy_with_fermi_level_at_valence_band_top_eV": {"+1": 0.02, "0": 2.31, "-1": 3.34}, "formation_energy_with_fermi_level_in_mid_gap_eV": 1.61, "growth_for_these_energies": {"favours_the_defect": "most", "chemical_potentials_from_elements_at_0_K_eV": {"H": -0.71}, "in_equilibrium_with": ["H₂ gas at 1000 K and 1 bar"]}}, "ground_state": {"method": "r²SCAN+rVV10", "program": "our DFT code", "energy_above_hull_meV_per_atom": 0, "magnetic_order": "none"}, "notes_on_the_results": {"notes": ["Aligned by the mean electrostatic potential, HSE06's valence-band top lies 0.43 eV below r²SCAN+rVV10's, and its conduction-band bottom 0.21 eV above r²SCAN+rVV10's, whose gap is 2.54 eV with the supercell's settings. Unless it is said below, a deep level stays put while those edges move, so its depth changes by that edge's shift.", "The level (+1/−1) takes more than one electron at once (negative U), and there the charge 0 lies 0.63 eV higher.", "At a charge of +1, it has 1 S at 1.35 Å. At a charge of −1, it has 1 P at 1.39 Å."]}, "run_times": {"this_property": ["Our DFT code, r²SCAN single point, 2 runs (10 atoms): 4 s (48 k-points) and 12 s (192 k-points) on 4 vCPUs.", "Our DFT code, r²SCAN single point with band energies, 3 runs (10 atoms, 48 k-points): from 10 s (bands at 54 k-points) to 14 s (bands at 119 k-points) on 4 vCPUs, summing to 37 s.", "Our DFT code, HSE06 single point with band energies (10 atoms, 48 k-points, bands at 6 k-points): 75 s on 16 vCPUs (AMD EPYC).", "Our DFT code, r²SCAN single point with band energies (10 atoms, 100 k-points, bands at 4 k-points): 10 s on 4 vCPUs (AMD EPYC).", "Our DFT code, r²SCAN DFPT Γ-point phonons, permittivity and Born charges with their ground state (10 atoms, 84 k-points, further k-points of its own for the field's response): 5 s on one H100 GPU.", "pydefect, finite-size charge corrections, 14 runs: 2 to 4 s each on 4 vCPUs (AMD EPYC), summing to 41 s.", "Its runs, timed or not, include those on the perfect crystal, and any on an element, but not those behind its hull of competing phases."]}}